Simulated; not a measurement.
{"formula": "ZnSc2S4", "space_group": "Fd-3m", "property": "the band gap in LAK, TASK, mTASK or HLE17, semilocal stand-ins for a hybrid", "method": {"name": "a meta-GGA made for gaps, starting from the crystal as relaxed in r²SCAN", "program": "VASP 6.6.1", "settings": {"functional": "LAK"}, "run_in": "LAK", "in_general": "Each meta-GGA is self-consistent on the ground state's structure and magnetic order, without spin–orbit coupling. Against measured gaps, our mean signed errors for s–p semiconductors and for insulators over 4.5 eV were: TASK +0.1 and −0.5 eV, mTASK +0.4 and +0.5, LAK −0.2 and −2.4, HLE17 −0.3 and −1.7, and r²SCAN −0.6 and −2.5. All were low for oxides with empty d shells, and TASK averaged −0.7 in oxides and fluorides. VASP gives the levels, and our own scripts find the band edges. Any check in GPAW calls Libxc through a wrapper of our own for LAK and HLE17, and makes some of its PAW files afresh."}, "values": {"band_gap_in_LAK_in_eV": 1.26, "excess_of_the_least_direct_gap_over_the_band_gap_in_LAK_in_eV": 0}, "structure": {"origin_choice": 2, "cell": {"a": 10.491}, "sites": [["Zn", "8a", 0.125, 0.125, 0.125], ["Sc", "16d", 0.5, 0.5, 0.5], ["S", "32e", 0.2545, 0.2545, 0.2545]], "relaxed_in": "r²SCAN", "starting_structure": "a calculated one from the Materials Project"}, "notes_on_the_results": {"notes": ["Band gap in LAK, by VASP, on the structure that r²SCAN gave: 1.26 eV, direct, at Γ.", "Band gap in r²SCAN itself, by our DFT code in the ground state: 0.93 eV, direct, at Γ."]}, "run_times": {"this_calculation": ["VASP, LAK ground state and band-edge search (14 atoms, 4×4×4 k-mesh): 4.5 min on 16 vCPUs (Intel Xeon)."]}}